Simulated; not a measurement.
{"series": "2 F, at the vacancy that O71 leaves in a stack of amorphous HfO₂ on amorphous SiO₂, and in stacks of the same bonding, by the share of Zr among Hf and Zr", "what_changes": "the share of Zr among Hf and Zr", "about": "These values are gathered from the members' own records, and the series may have further members that aren't given here. A pair of members is compared in the methods that have both. The methods disagree on it if two put it in opposite orders, each by more than any stated margin, and it's otherwise too close to tell if one is within that margin. Signs are counted likewise. A percentage is null where the mean size is within the margin. Agreement between methods doesn't show that they're right.", "quantities": [{"quantity": "the binding energy against the free atoms or radicals, in eV, with the Fermi level at mid-gap in the material that each member names", "methods_and_checks": [{"for": ["0%: a vacancy of O, with amorphous HfO₂"], "about": "Plane-wave PAW DFT, with waves that fade out about a cutoff of 510 eV and end at 561, the one k-point (¼, ¼, ¼) and 0.01 eV of Gaussian smearing. The meta-GGA r²SCAN and the screened hybrid HSE06 each relaxed all the atoms, at a fixed lattice. The learned potential PET-MAD proposed the forms. Each defect is in its lowest held charge, and a group such as OH is whole unless a note says otherwise. A layer's band edges are calculated apart, in the same functional on a k-mesh, and lined up by the potential at its inner atoms. They are the bulk material's, and lack a thin layer's confinement, though a monolayer's are those of the lone sheet. A crystal's have r²SCAN's shift from spin–orbit coupling, which nothing else has, and a glass's lie in the tails of its bands. Against 10 measured activation energies of H₂'s reaction with dangling bonds and of the H's loss, with zero-point terms, HSE06 was 0.35 eV off on average (16% of their size). That missed our marks, but beat predicting no change between like cases. The others' mean misses were: HISS 0.36 eV (17%), r²SCAN 0.39 eV (18%). At the Si and Ge of a channel, its barriers counted from H₂ in the gas were on average 0.33 eV too low (21%), and its energies to free an H atom 0.48 eV too high (18%). Some of the measured barriers count from H₂ dissolved in the oxide, which could move that first error by 0.1 eV (6%) either way. Those are all in Si, SiGe, SiC or SiO₂, and no other material's, passivant's or step's energy was checked. r²SCAN's anharmonic X–H stretches were on average 2.6% from 12 measured ones, some of them on free surfaces. That failed our check, as it did no better between like cases than predicting no change. Against 10 measured levels of dangling bonds at Si and SiC under SiO₂, HSE06 was 0.58 eV off on average (28% of the gap). That failed our check, as it did no better between like cases than predicting no change. On Si its +1/0 levels were on average 0.31 eV too low (28%), and its 0/−1 levels 0.13 eV too high (12%). On SiC those of a C adatom over a second-layer C, which may not be the measured centre, were 2.01 eV too high (62%). Against 46 measured levels of main-group defects in bulk crystals, placed in the middle of such stacks' channels, HSE06 gave a value for 43, and was 0.13 eV off on average (7% of the gap). That missed our marks, but beat predicting no change between like cases. Against 24 measured levels of transition metals placed likewise, HSE06 was 0.18 eV off on average (13% of the gap). That passed our check. Against 9 measured levels in insulators, which are less surely assigned, HSE06 gave a value for 7, and was 0.54 eV off on average (8% of the insulator's calculated gap), mostly too low. That missed our marks, but beat predicting no change between like cases. Against 36 measured valence offsets at insulators, HSE06 was 0.73 eV off on average (36% of their size), mostly too low. That missed our marks, but beat predicting no change between like cases. HSE06's isotropic hyperfine couplings were a median of 22% from 9 measured ones. That missed our marks, but beat predicting no change between like cases. For amorphous HfO₂ on amorphous SiO₂, the HSE06 barrier for holes from amorphous HfO₂ into amorphous SiO₂, as a mean over its interfaces, is 0.37 eV (36%) under the median of 2 laboratories' measurements."}, {"for": ["100%: a vacancy of O, with amorphous ZrO₂"], "about": "Plane-wave PAW DFT, with waves that fade out about a cutoff of 510 eV and end at 561, the one k-point (¼, ¼, ¼) and 0.01 eV of Gaussian smearing. The meta-GGA r²SCAN and the screened hybrid HSE06 each relaxed all the atoms, at a fixed lattice. The learned potential PET-MAD proposed the forms. Each defect is in its lowest held charge, and a group such as OH is whole unless a note says otherwise. A layer's band edges are calculated apart, in the same functional on a k-mesh, and lined up by the potential at its inner atoms. They are the bulk material's, and lack a thin layer's confinement, though a monolayer's are those of the lone sheet. A crystal's have r²SCAN's shift from spin–orbit coupling, which nothing else has, and a glass's lie in the tails of its bands. Against 10 measured activation energies of H₂'s reaction with dangling bonds and of the H's loss, with zero-point terms, HSE06 was 0.35 eV off on average (16% of their size). That missed our marks, but beat predicting no change between like cases. The others' mean misses were: HISS 0.36 eV (17%), r²SCAN 0.39 eV (18%). At the Si and Ge of a channel, its barriers counted from H₂ in the gas were on average 0.33 eV too low (21%), and its energies to free an H atom 0.48 eV too high (18%). Some of the measured barriers count from H₂ dissolved in the oxide, which could move that first error by 0.1 eV (6%) either way. Those are all in Si, SiGe, SiC or SiO₂, and no other material's, passivant's or step's energy was checked. r²SCAN's anharmonic X–H stretches were on average 2.6% from 12 measured ones, some of them on free surfaces. That failed our check, as it did no better between like cases than predicting no change. Against 10 measured levels of dangling bonds at Si and SiC under SiO₂, HSE06 was 0.58 eV off on average (28% of the gap). That failed our check, as it did no better between like cases than predicting no change. On Si its +1/0 levels were on average 0.31 eV too low (28%), and its 0/−1 levels 0.13 eV too high (12%). On SiC those of a C adatom over a second-layer C, which may not be the measured centre, were 2.01 eV too high (62%). Against 46 measured levels of main-group defects in bulk crystals, placed in the middle of such stacks' channels, HSE06 gave a value for 43, and was 0.13 eV off on average (7% of the gap). That missed our marks, but beat predicting no change between like cases. Against 24 measured levels of transition metals placed likewise, HSE06 was 0.18 eV off on average (13% of the gap). That passed our check. Against 9 measured levels in insulators, which are less surely assigned, HSE06 gave a value for 7, and was 0.54 eV off on average (8% of the insulator's calculated gap), mostly too low. That missed our marks, but beat predicting no change between like cases. Against 36 measured valence offsets at insulators, HSE06 was 0.73 eV off on average (36% of their size), mostly too low. That missed our marks, but beat predicting no change between like cases. HSE06's isotropic hyperfine couplings were a median of 22% from 9 measured ones. That missed our marks, but beat predicting no change between like cases."}], "members": [{"member": "0%: a vacancy of O, with amorphous HfO₂", "note": "At mid-gap HSE06 has the charge +2 when bare, and 0 with the passivant. ", "HSE06": 9.86, "HISS": 9.88, "r²SCAN": 10.99}, {"member": "100%: a vacancy of O, with amorphous ZrO₂", "note": "At mid-gap HSE06 has the charge +2 when bare, and 0 with the passivant. ", "HSE06": 9.27, "HISS": 9.31, "r²SCAN": 10.38}], "agreement": {"margin": 0.05, "all methods": {"on_each_member's_sign": {"agree": 2, "disagree": 0}, "on_each_pair's_order": {"agree": 1, "disagree": 0}}, "HISS against HSE06": {"on_each_member's_sign": {"agree": 2, "disagree": 0}, "on_each_pair's_order": {"agree": 1, "disagree": 0}, "mean_difference": 0.03, "mean_absolute_difference_as_percent_of_the_mean_size": 0.3, "mean_absolute_difference_in_changes_between_members_as_percent_of_their_mean_size": 3.4}, "r²SCAN against HSE06": {"on_each_member's_sign": {"agree": 2, "disagree": 0}, "on_each_pair's_order": {"agree": 1, "disagree": 0}, "mean_difference": 1.12, "mean_absolute_difference_as_percent_of_the_mean_size": 11.7, "mean_absolute_difference_in_changes_between_members_as_percent_of_their_mean_size": 3.4}}}, {"quantity": "the energy that passivation takes up, in eV, with atoms exchanged with their elements and the Fermi level at mid-gap in the material that each member names", "methods_and_checks": [{"for": ["0%: a vacancy of O, with amorphous HfO₂"], "about": "Plane-wave PAW DFT, with waves that fade out about a cutoff of 510 eV and end at 561, the one k-point (¼, ¼, ¼) and 0.01 eV of Gaussian smearing. The meta-GGA r²SCAN and the screened hybrid HSE06 each relaxed all the atoms, at a fixed lattice. The learned potential PET-MAD proposed the forms. Each defect is in its lowest held charge, and a group such as OH is whole unless a note says otherwise. A layer's band edges are calculated apart, in the same functional on a k-mesh, and lined up by the potential at its inner atoms. They are the bulk material's, and lack a thin layer's confinement, though a monolayer's are those of the lone sheet. A crystal's have r²SCAN's shift from spin–orbit coupling, which nothing else has, and a glass's lie in the tails of its bands. Against 10 measured activation energies of H₂'s reaction with dangling bonds and of the H's loss, with zero-point terms, HSE06 was 0.35 eV off on average (16% of their size). That missed our marks, but beat predicting no change between like cases. The others' mean misses were: HISS 0.36 eV (17%), r²SCAN 0.39 eV (18%). At the Si and Ge of a channel, its barriers counted from H₂ in the gas were on average 0.33 eV too low (21%), and its energies to free an H atom 0.48 eV too high (18%). Some of the measured barriers count from H₂ dissolved in the oxide, which could move that first error by 0.1 eV (6%) either way. Those are all in Si, SiGe, SiC or SiO₂, and no other material's, passivant's or step's energy was checked. r²SCAN's anharmonic X–H stretches were on average 2.6% from 12 measured ones, some of them on free surfaces. That failed our check, as it did no better between like cases than predicting no change. Against 10 measured levels of dangling bonds at Si and SiC under SiO₂, HSE06 was 0.58 eV off on average (28% of the gap). That failed our check, as it did no better between like cases than predicting no change. On Si its +1/0 levels were on average 0.31 eV too low (28%), and its 0/−1 levels 0.13 eV too high (12%). On SiC those of a C adatom over a second-layer C, which may not be the measured centre, were 2.01 eV too high (62%). Against 46 measured levels of main-group defects in bulk crystals, placed in the middle of such stacks' channels, HSE06 gave a value for 43, and was 0.13 eV off on average (7% of the gap). That missed our marks, but beat predicting no change between like cases. Against 24 measured levels of transition metals placed likewise, HSE06 was 0.18 eV off on average (13% of the gap). That passed our check. Against 9 measured levels in insulators, which are less surely assigned, HSE06 gave a value for 7, and was 0.54 eV off on average (8% of the insulator's calculated gap), mostly too low. That missed our marks, but beat predicting no change between like cases. Against 36 measured valence offsets at insulators, HSE06 was 0.73 eV off on average (36% of their size), mostly too low. That missed our marks, but beat predicting no change between like cases. HSE06's isotropic hyperfine couplings were a median of 22% from 9 measured ones. That missed our marks, but beat predicting no change between like cases. For amorphous HfO₂ on amorphous SiO₂, the HSE06 barrier for holes from amorphous HfO₂ into amorphous SiO₂, as a mean over its interfaces, is 0.37 eV (36%) under the median of 2 laboratories' measurements."}, {"for": ["100%: a vacancy of O, with amorphous ZrO₂"], "about": "Plane-wave PAW DFT, with waves that fade out about a cutoff of 510 eV and end at 561, the one k-point (¼, ¼, ¼) and 0.01 eV of Gaussian smearing. The meta-GGA r²SCAN and the screened hybrid HSE06 each relaxed all the atoms, at a fixed lattice. The learned potential PET-MAD proposed the forms. Each defect is in its lowest held charge, and a group such as OH is whole unless a note says otherwise. A layer's band edges are calculated apart, in the same functional on a k-mesh, and lined up by the potential at its inner atoms. They are the bulk material's, and lack a thin layer's confinement, though a monolayer's are those of the lone sheet. A crystal's have r²SCAN's shift from spin–orbit coupling, which nothing else has, and a glass's lie in the tails of its bands. Against 10 measured activation energies of H₂'s reaction with dangling bonds and of the H's loss, with zero-point terms, HSE06 was 0.35 eV off on average (16% of their size). That missed our marks, but beat predicting no change between like cases. The others' mean misses were: HISS 0.36 eV (17%), r²SCAN 0.39 eV (18%). At the Si and Ge of a channel, its barriers counted from H₂ in the gas were on average 0.33 eV too low (21%), and its energies to free an H atom 0.48 eV too high (18%). Some of the measured barriers count from H₂ dissolved in the oxide, which could move that first error by 0.1 eV (6%) either way. Those are all in Si, SiGe, SiC or SiO₂, and no other material's, passivant's or step's energy was checked. r²SCAN's anharmonic X–H stretches were on average 2.6% from 12 measured ones, some of them on free surfaces. That failed our check, as it did no better between like cases than predicting no change. Against 10 measured levels of dangling bonds at Si and SiC under SiO₂, HSE06 was 0.58 eV off on average (28% of the gap). That failed our check, as it did no better between like cases than predicting no change. On Si its +1/0 levels were on average 0.31 eV too low (28%), and its 0/−1 levels 0.13 eV too high (12%). On SiC those of a C adatom over a second-layer C, which may not be the measured centre, were 2.01 eV too high (62%). Against 46 measured levels of main-group defects in bulk crystals, placed in the middle of such stacks' channels, HSE06 gave a value for 43, and was 0.13 eV off on average (7% of the gap). That missed our marks, but beat predicting no change between like cases. Against 24 measured levels of transition metals placed likewise, HSE06 was 0.18 eV off on average (13% of the gap). That passed our check. Against 9 measured levels in insulators, which are less surely assigned, HSE06 gave a value for 7, and was 0.54 eV off on average (8% of the insulator's calculated gap), mostly too low. That missed our marks, but beat predicting no change between like cases. Against 36 measured valence offsets at insulators, HSE06 was 0.73 eV off on average (36% of their size), mostly too low. That missed our marks, but beat predicting no change between like cases. HSE06's isotropic hyperfine couplings were a median of 22% from 9 measured ones. That missed our marks, but beat predicting no change between like cases."}], "members": [{"member": "0%: a vacancy of O, with amorphous HfO₂", "note": "At mid-gap HSE06 has the charge +2 when bare, and 0 with the passivant. ", "HSE06": -8.31, "HISS": -8.58, "r²SCAN": -9.27}, {"member": "100%: a vacancy of O, with amorphous ZrO₂", "note": "At mid-gap HSE06 has the charge +2 when bare, and 0 with the passivant. ", "HSE06": -7.71, "HISS": -8.01, "r²SCAN": -8.67}], "agreement": {"margin": 0.05, "all methods": {"on_each_member's_sign": {"agree": 2, "disagree": 0}, "on_each_pair's_order": {"agree": 1, "disagree": 0}}, "HISS against HSE06": {"on_each_member's_sign": {"agree": 2, "disagree": 0}, "on_each_pair's_order": {"agree": 1, "disagree": 0}, "mean_difference": -0.285, "mean_absolute_difference_as_percent_of_the_mean_size": 3.6, "mean_absolute_difference_in_changes_between_members_as_percent_of_their_mean_size": 5.0}, "r²SCAN against HSE06": {"on_each_member's_sign": {"agree": 2, "disagree": 0}, "on_each_pair's_order": {"agree": 1, "disagree": 0}, "mean_difference": -0.96, "mean_absolute_difference_as_percent_of_the_mean_size": 12.0, "mean_absolute_difference_in_changes_between_members_as_percent_of_their_mean_size": 0.0}}}]}